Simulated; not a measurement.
{"formula": "Bi2Cu(SeO3)4", "space_group": "P2_1/c", "property": "relaxed structure and formation energy", "method": {"name": "r²SCAN", "program": "dft", "known_error": "On oxides and halides in our tests, it missed measured formation enthalpies by 0.07 eV per atom and volumes by 1% on average. Its competing phases and elements may have used any of our builds. Put on one zero, their energies agreed within 0.13 meV per atom in nine of ten, but about one magnetic run in fifty ended in another state."}, "notes": ["A learned potential took the relaxation's first steps, and DFT finished it. No distortion of lower symmetry was looked for, except any that an order of spins or orbitals brings, so the crystal may be unstable against one.", "The values with spin–orbit coupling rest on a further run, with no atom moved and the spins started along c. All the others leave it out. In our tests on four compounds of Pb, formation energies lay 0.12 eV per atom below measured enthalpies on average without the coupling, and 0.03 below with it.", "The hull is built from a list of measured and predicted phases of these elements, in the same method. Most of those were relaxed by a learned potential and then loosely by DFT, which in a few left the potential's cell as it was.", "In our tests the cohesive energies of 22 transition metals missed by 0.4 eV per atom on average, and a compound carries its elements' errors in proportion.", "Without spin–orbit coupling, which lowers free atoms of Tl, Pb, Bi and Po, the cohesive energy is too high.", "A label such as Se1 counts that element's sites, in the structure's order.", "Our list of phases has no other structure of this formula, so none was compared.", "r²SCAN binds monovalent Cu in oxides too weakly against divalent Cu and the metal, by about 0.1 eV for each Cu atom in our test against measurement. So it makes Cu₂O unstable against CuO and Cu, though the real one is stable.", "r²SCAN can choose the wrong magnetic order, or give one to a crystal that really has none."], "caution": "Some of these results are doubtful; see the notes after them.", "structure": {"cell": {"a": 10.625, "b": 7.289, "c": 8.163, "beta": 110.78}, "sites": [["Bi", "4e", 0.4017, 0.1196, 0.2517], ["Cu", "2a", 0, 0, 0], ["Se", "4e", 0.1314, 0.1659, 0.3864], ["Se", "4e", 0.3096, 0.672, 0.3576], ["O", "4e", 0.0476, 0.1321, 0.8276], ["O", "4e", 0.1471, 0.1117, 0.1872], ["O", "4e", 0.2959, 0.2247, 0.4784], ["O", "4e", 0.3151, 0.6155, 0.5623], ["O", "4e", 0.408, 0.5158, 0.306], ["O", "4e", 0.42, 0.6441, 0.9172]], "relaxed_in": "r²SCAN", "before_relaxation": {"source": "a calculated one from the Materials Project", "space_group": "P2_1/c", "cell": {"a": 10.834, "b": 7.463, "c": 8.18, "beta": 110.61}, "sites": [["Bi", "4e", 0.3989, 0.1152, 0.2521], ["Cu", "2a", 0, 0, 0], ["Se", "4e", 0.131, 0.1658, 0.3891], ["Se", "4e", 0.3133, 0.6721, 0.3554], ["O", "4e", 0.0425, 0.1378, 0.8255], ["O", "4e", 0.1467, 0.1097, 0.1873], ["O", "4e", 0.2949, 0.2258, 0.4784], ["O", "4e", 0.3115, 0.615, 0.5596], ["O", "4e", 0.4124, 0.5168, 0.3057], ["O", "4e", 0.4231, 0.6448, 0.9204]]}}, "values": {"formation_energy_eV_per_atom": -0.986, "energy_above_hull_meV_per_atom": 0, "cohesive_energy_eV_per_atom": 3.76, "band_gap_eV": 1.66, "gap_is_direct": false, "least_direct_gap_eV": 2.16, "density_g_per_cm3": 5.56, "volume_Å3_per_atom": 15.55, "magnetic_order": "ferromagnetic", "kind_of_order_is_decided_in_this_method": false, "net_moment_μB_per_formula_unit": 1.0, "formation_energy_with_spin_orbit_eV_per_atom": -0.927, "band_gap_with_spin_orbit_eV": 1.64, "dimensions_of_bonding": 3, "is_polar": false, "nearest_neighbours_Å": {"Se–O": 1.69, "Cu–O": 1.92, "Bi–O": 2.27}, "neighbours": {"Bi": "8 O at 2.27 to 2.92 Å [1 more O at 3.21 Å]", "Cu": "4 O (2 at 1.92 and 2 at 1.94 Å) [CuO₄ square]", "Se1 and Se2": "3 O at 1.69 to 1.74 Å [SeO₃ trigonal pyramid]", "O1": "1 Se at 1.70 Å and 1 Cu at 1.92 Å (Se–O–Cu 118°)", "O2": "1 Se at 1.74 Å, 1 Cu at 1.94 Å (Se–O–Cu 121°) and 1 Bi at 2.57 Å", "O3": "1 Se at 1.69 Å and 2 Bi at 2.40 and 2.60 Å", "O4": "1 Se at 1.70 Å and 1 Bi at 2.27 Å (Se–O–Bi 136°)", "O5 and O6": "1 Se at 1.70 to 1.73 Å and 2 Bi (1 at 2.32 to 2.36 and 1 at 2.70 to 2.92 Å)"}, "lowest_mixture_of_other_formulas": [{"formula": "Bi2(SeO3)3", "space_group": "P2_1/c", "share_of_atoms": 0.737, "formation_energy_eV_per_atom": -1.053, "structure_is_from": "the Materials Project"}, {"formula": "CuSeO3", "space_group": "Pbca", "share_of_atoms": 0.263, "formation_energy_eV_per_atom": -0.789, "structure_is_from": "the Materials Project"}], "energy_above_that_mixture_meV_per_atom": -3}, "notes_on_the_results": {"notes": ["The lowest orders that were compared lie within 1 meV per magnetic atom of each other, so in this method the crystal would order only below about 10 K, if at all, unless other pairs of spins couple more strongly.", "Through its 8 O, Bi shares edges with 1 Bi and 1 Se, and corners with 4 Bi, 1 Cu and 6 Se. Through its 4 O, Cu shares corners with 2 Bi and 4 Se. Through its 3 O, Se1 shares an edge with 1 Bi, and corners with 1 Bi and 2 Cu. Through its 3 O, Se2 shares corners with 5 Bi.", "The formation energy is relative to rhombohedral Bi, fcc Cu, trigonal Se and O₂ molecules.", "The relaxed crystal is itself among the listed phases, one from the Materials Project, and the Materials Project or the COD lists a sample in its space group.", "The magnetic order is undecided, since the lowest states are too close to rank with confidence.", "The band gap runs from the top of the valence bands at Γ in the majority spin to the bottom of the conduction bands at Γ in the other. The least direct gap within one spin lies at the zone-boundary point k = (0.5, 0, 0). Here k is in the reciprocal axes of the conventional cell.", "Without a U, the gap in r²SCAN of a compound with moments on an open d shell can be several times too narrow."]}, "run_times": {"relaxation_and_ground_state": ["The learned potential PET-MAD, first guess at the structure, which DFT may not use (38 atoms): 16 s on 4 vCPUs (Intel Xeon).", "r²SCAN single point, 14 runs: from 11 s (38 atoms, 24 k-points, light settings) to 3.0 min (76 atoms, 36 k-points, spin-polarised) on 16 vCPUs (AMD EPYC), summing to 9.8 min.", "r²SCAN relaxation (38 atoms, 24 k-points, spin-polarised, 7 steps): 59 s on 16 vCPUs (AMD EPYC).", "r²SCAN single point with band energies, 3 runs (38 atoms, spin-polarised): from 32 s (12 k-points, bands at 21 k-points) to 93 s (72 k-points, bands at 55 k-points) on 16 vCPUs (AMD EPYC), summing to 3.1 min.", "r²SCAN+SOC single point with band energies (38 atoms, 12 k-points, bands at 21 k-points): 9.1 min on 16 vCPUs (AMD EPYC).", "Together these used 6.1 vCPU-hours."]}}